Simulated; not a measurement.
{"formula": "NaBa4B10O18BrF2", "space_group": "P2_1/c", "property": "spin–orbit splittings at the band edges", "method": {"name": "r²SCAN with spin–orbit coupling", "program": "dft", "known_error": "In our tests on 11 semiconductors with no atom heavier than tellurium, r²SCAN's split-off energies were typically 5% under the measured ones (in Carrier and Wei, arXiv:cond-mat/0403409), while its gaps are usually too narrow, and its spin splittings have had only one test against measurement (Sakano et al., arXiv:1205.3005)."}, "notes": ["The bands, and so the gap, were made self-consistent with spin–orbit coupling, with no atom moved.", "The crystal has an inversion, which with time reversal keeps every level twofold, so no band's spins are split.", "The remaining notes are on the crystal's structure and ground state.", "The gap in r²SCAN is typically 20 to 30% too narrow, by our tests."], "structure": {"cell": {"a": 6.744, "b": 11.499, "c": 13.152, "beta": 118.98}, "sites": [["Na", "2a", 0, 0, 0], ["Ba", "4e", 0.3017, 0.0327, 0.8036], ["Ba", "4e", 0.3659, 0.2096, 0.5305], ["B", "4e", 0.0538, 0.2007, 0.1931], ["B", "4e", 0.1604, 0.7179, 0.7016], ["B", "4e", 0.2159, 0.7267, 0.5287], ["B", "4e", 0.2569, 0.0091, 0.2563], ["B", "4e", 0.483, 0.1907, 0.2855], ["O", "4e", 0.0404, 0.2497, 0.7915], ["O", "4e", 0.0562, 0.0679, 0.1968], ["O", "4e", 0.0771, 0.6983, 0.5735], ["O", "4e", 0.1525, 0.7302, 0.4142], ["O", "4e", 0.265, 0.2393, 0.1971], ["O", "4e", 0.2702, 0.6085, 0.7663], ["O", "4e", 0.3418, 0.6957, 0.2492], ["O", "4e", 0.4439, 0.7439, 0.6044], ["O", "4e", 0.4579, 0.0672, 0.3079], ["Br", "2c", 0, 0, 0.5], ["F", "4e", 0.339, 0.0578, 0.0222]], "relaxed_in": "r²SCAN", "starting_structure": "a measured one from the Crystallography Open Database"}, "values": {"r²SCAN_gap_without_the_coupling_eV": 5.46, "r²SCAN_gap_with_the_coupling_eV": 5.42, "valence_top_at": "Γ", "conduction_bottom_at": "Γ", "valence_spin_splitting_meV": 0, "valence_spin_splitting_coefficient_α_eV_Å": 0, "conduction_spin_splitting_meV": 0, "conduction_spin_splitting_coefficient_α_eV_Å": 0}, "ground_state": {"method": "r²SCAN", "program": "dft", "energy_above_hull_meV_per_atom": 0, "magnetic_order": "none"}, "notes_on_the_results": {"notes": ["Without the coupling, neither edge is a threefold level that lies clear of the other bands, so no split-off energy is given."]}, "run_times": {"this_property": ["r²SCAN+SOC single point with band energies (72 atoms, 12 k-points, with a search for the band edges over many further k-points): 90 s on 16 vCPUs (AMD EPYC)."]}}